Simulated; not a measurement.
{"material": "amorphous Hf₀.₅Nb₀.₅O₁.₆₄N₀.₄₁ on GaN", "family": "amorphous insulators on GaN and silicon carbide", "design": {"channel": "GaN", "host": "Nb", "guest": "Hf", "share": 0.5, "nitrogen": 0.2}, "what": "one cell of amorphous Hf₀.₅Nb₀.₅O₁.₆₄N₀.₄₁", "formula": "Hf17Nb17N15O54", "method": "Quenched from the melt with the learned potential PET-MAD, which also gave the vibrations, and relaxed with its cell in r²SCAN (our DFT code). The gap with vibrations is from one snapshot, so its difference from the gap at rest is noisy. A gap is at Γ. It passes over one filled level for every 20 anions, and up to as many empty ones that are spread over fewer than ten atoms. The optical permittivity is from r²SCAN in VASP.", "check_against_measurements": {"summary": "Barriers for holes were compared with 18 photoemission values from three groups, mostly of simple oxides on GaN. A change of insulator within one group's values was 0.63 eV off, against 1.03 eV for predicting no change, but among the metal oxides alone it was hardly better than predicting no change. Barriers for electrons failed the same check (1.6 eV off, no better than no change), and oxynitrides, the interface's own dipole and the other properties are unchecked.", "properties": {"barrier for holes": {"bar": "missed, with an error in a change of 0.63 eV, where 0.5 was allowed and predicting no change gives 1.03", "least_change_taken_as_resolved": "0.65 eV"}}, "failed": {"barrier for electrons": "an error in a change of 1.63 eV, against a bar of 0.50 and 1.60 for predicting no change"}}, "known_limit": "Against 12 measured cases on GaN and SiC, ten of this method's conduction edges were within about 0.8 eV, as often high as low. MgO's was about 3 eV too low, and that of an oxide of Al and Ti 1.5 eV too high. So a change in the barrier for electrons between insulators was no better than predicting none.", "caveats": ["By our own rule, a cell is partly crystallised if its cations' strongest Bragg peak is over half a perfect crystal's. Glassy ones have 0.15 to 0.4 of it, and some lie between.", "The hybrid's gaps of these glasses can miss those of real films by about 2 eV either way. Silica's is 9.9 eV against a measured 8.9 (Afanas'ev and Stesmans, 2000), and MgO's barriers on GaN are 2.3 eV for holes and 0.1 for electrons, against a measured 1.2 and 2.8 (Supardan and colleagues, 2019)."], "quench_ps": 13.8, "partly_crystallised": false, "gap_ev": {"r2scan": 2.851, "hse06": 3.712, "dielectric_dependent_pbe0": 3.957, "dielectric_dependent_pbe0_with_vibrations": 3.764}, "cations": {"Hf": {"anions_around": 6.412, "median_bond_angstrom": 2.123}, "Nb": {"anions_around": 5.647, "median_bond_angstrom": 1.996}}, "largest_force_left_ev_angstrom": 0.236, "structure_from_learned_potential": {"lattice_angstrom": [[11.209, 0.0, 0.0], [0.0, 11.209, 0.0], [0.0, 0.0, 11.209]], "sites_fractional": [["O", 0.3298, 0.5055, 0.765], ["O", 0.4868, 0.3115, 0.3903], ["O", 0.8834, 0.0256, 0.2554], ["O", 0.6289, 0.2259, 0.9415], ["Nb", 0.9147, 0.8576, 0.6717], ["Nb", 0.321, 0.745, 0.4936], ["N", 0.7771, 0.1266, 0.0876], ["Nb", 0.7057, 0.2734, 0.112], ["O", 0.6681, 0.5087, 0.3804], ["N", 0.3232, 0.1353, 0.2714], ["Hf", 0.2451, 0.4109, 0.9203], ["O", 0.2923, 0.8859, 0.4196], ["Nb", 0.2091, 0.5499, 0.3139], ["O", 0.6594, 0.0916, 0.5071], ["N", 0.1303, 0.0646, 0.1409], ["Hf", 0.0169, 0.7354, 0.1999], ["Hf", 0.7394, 0.9378, 0.1444], ["Nb", 0.8007, 0.1446, 0.6037], ["N", 0.6219, 0.4972, 0.7953], ["Hf", 0.9411, 0.3342, 0.8635], ["O", 0.6376, 0.7883, 0.1355], ["Nb", 0.1916, 0.1965, 0.7116], ["O", 0.3369, 0.2734, 0.8231], ["Hf", 0.235, 0.9725, 0.2708], ["O", 0.5388, 0.2352, 0.153], ["O", 0.8468, 0.7878, 0.197], ["O", 0.1141, 0.0996, 0.4025], ["O", 0.5241, 0.2279, 0.6859], ["N", 0.8811, 0.9612, 0.5381], ["N", 0.2753, 0.298, 0.0651], ["O", 0.0365, 0.1755, 0.6429], ["N", 0.2633, 0.8292, 0.8965], ["N", 0.2328, 0.2777, 0.5732], ["Hf", 0.77, 0.0983, 0.889], ["N", 0.2188, 0.691, 0.2281], ["O", 0.6288, 0.5309, 0.094], ["O", 0.6902, 0.0521, 0.7205], ["O", 0.4585, 0.6787, 0.4411], ["O", 0.4798, 0.7026, 0.8404], ["N", 0.1939, 0.6176, 0.4755], ["Nb", 0.0636, 0.5872, 0.5951], ["Nb", 0.5179, 0.0759, 0.6316], ["Hf", 0.0499, 0.9052, 0.8937], ["Hf", 0.6193, 0.8274, 0.8321], ["O", 0.8285, 0.2279, 0.764], ["O", 0.3228, 0.7689, 0.6555], ["O", 0.9513, 0.3852, 0.3676], ["Nb", 0.7349, 0.6634, 0.092], ["O", 0.785, 0.4087, 0.2074], ["Hf", 0.5673, 0.1347, 0.341], ["Nb", 0.2842, 0.6671, 0.7992], ["O", 0.8909, 0.9755, 0.8027], ["O", 0.1677, 0.049, 0.8504], ["O", 0.1859, 0.3366, 0.338], ["O", 0.6181, 0.9958, 0.2531], ["O", 0.0845, 0.7723, 0.0392], ["O", 0.3628, 0.4982, 0.295], ["O", 0.6817, 0.9458, 0.955], ["Nb", 0.9683, 0.0102, 0.3987], ["Hf", 0.5016, 0.4974, 0.4157], ["O", 0.8333, 0.3551, 0.0067], ["O", 0.0261, 0.4276, 0.5872], ["O", 0.7376, 0.7674, 0.7106], ["Hf", 0.7782, 0.3736, 0.3964], ["O", 0.9526, 0.7575, 0.847], ["O", 0.9577, 0.1648, 0.9419], ["O", 0.0154, 0.2625, 0.1693], ["O", 0.7521, 0.2928, 0.5579], ["Hf", 0.057, 0.2803, 0.4809], ["Nb", 0.9695, 0.101, 0.1003], ["O", 0.9118, 0.6058, 0.0735], ["O", 0.7772, 0.527, 0.5994], ["O", 0.711, 0.2338, 0.3024], ["O", 0.4052, 0.0648, 0.9591], ["O", 0.4725, 0.464, 0.5814], ["O", 0.0717, 0.8825, 0.7009], ["Nb", 0.1984, 0.2266, 0.1904], ["O", 0.0618, 0.8769, 0.3151], ["N", 0.2253, 0.6008, 0.9564], ["Hf", 0.4508, 0.2383, 0.9947], ["N", 0.1237, 0.6242, 0.7452], ["Nb", 0.5403, 0.5661, 0.947], ["O", 0.0557, 0.4376, 0.9926], ["O", 0.9308, 0.9491, 0.0306], ["O", 0.4872, 0.937, 0.7539], ["O", 0.3251, 0.0736, 0.6918], ["O", 0.945, 0.7041, 0.5828], ["Nb", 0.3285, 0.9813, 0.8423], ["Hf", 0.9491, 0.4295, 0.1549], ["Nb", 0.2901, 0.7411, 0.0695], ["Hf", 0.0317, 0.6166, 0.9237], ["O", 0.9046, 0.1717, 0.4528], ["Hf", 0.4752, 0.3931, 0.7403], ["O", 0.1186, 0.3243, 0.8131], ["O", 0.9039, 0.5126, 0.8191], ["N", 0.4406, 0.0887, 0.483], ["O", 0.3207, 0.8912, 0.1426], ["O", 0.4321, 0.6676, 0.063], ["Hf", 0.3375, 0.2304, 0.4309], ["O", 0.038, 0.5586, 0.2524], ["Nb", 0.7593, 0.5837, 0.743], ["N", 0.4498, 0.4228, 0.9471], ["N", 0.7024, 0.6828, 0.9306]]}, "structure_after_r2scan": {"lattice_angstrom": [[11.978, -0.125, 0.28], [-0.125, 10.75, 0.1], [0.28, 0.1, 10.848]], "sites_fractional": [["O", 0.3439, 0.5175, 0.7695], ["O", 0.4447, 0.2631, 0.4011], ["O", 0.8789, 0.0422, 0.2739], ["O", 0.6282, 0.2247, 0.9627], ["Nb", 0.9174, 0.8591, 0.6772], ["Nb", 0.3092, 0.7436, 0.425], ["N", 0.7837, 0.1284, 0.0891], ["Nb", 0.701, 0.2756, 0.1159], ["O", 0.6181, 0.4863, 0.3785], ["N", 0.3014, 0.1181, 0.2574], ["Hf", 0.2688, 0.4119, 0.9218], ["O", 0.2885, 0.9189, 0.4013], ["Nb", 0.1894, 0.545, 0.2961], ["O", 0.6728, 0.0953, 0.5134], ["N", 0.1061, 0.0717, 0.1498], ["Hf", 0.9844, 0.7691, 0.1667], ["Hf", 0.7377, 0.9327, 0.1574], ["Nb", 0.8003, 0.1551, 0.5954], ["N", 0.6264, 0.4793, 0.7889], ["Hf", 0.9833, 0.3245, 0.8079], ["O", 0.6404, 0.768, 0.146], ["Nb", 0.2191, 0.1796, 0.7317], ["O", 0.3428, 0.2747, 0.801], ["Hf", 0.2178, 0.9439, 0.2292], ["O", 0.5406, 0.2443, 0.1844], ["O", 0.8268, 0.7802, 0.2215], ["O", 0.1156, 0.0951, 0.4211], ["O", 0.5327, 0.2225, 0.6789], ["N", 0.8783, 0.972, 0.5424], ["N", 0.2742, 0.2989, 0.0759], ["O", 0.0555, 0.18, 0.6905], ["N", 0.3108, 0.7934, 0.8697], ["N", 0.2437, 0.2324, 0.5661], ["Hf", 0.7642, 0.1064, 0.8934], ["N", 0.2442, 0.721, 0.243], ["O", 0.6228, 0.5038, 0.1034], ["O", 0.6909, 0.0438, 0.731], ["O", 0.4341, 0.6621, 0.3942], ["O", 0.5228, 0.6998, 0.8436], ["N", 0.1803, 0.605, 0.4617], ["Nb", 0.0415, 0.573, 0.5667], ["Nb", 0.5354, 0.0573, 0.6453], ["Hf", 0.0284, 0.9375, 0.8954], ["Hf", 0.6421, 0.8297, 0.8394], ["O", 0.8346, 0.2302, 0.7573], ["O", 0.3165, 0.7539, 0.6019], ["O", 0.9571, 0.4807, 0.4555], ["Nb", 0.7337, 0.6399, 0.1092], ["O", 0.8173, 0.5205, 0.2455], ["Hf", 0.5858, 0.1516, 0.3603], ["Nb", 0.273, 0.6689, 0.7491], ["O", 0.8763, 0.9791, 0.8153], ["O", 0.1873, 0.031, 0.869], ["O", 0.1444, 0.3505, 0.3392], ["O", 0.6248, 0.0086, 0.2623], ["O", 0.0913, 0.7906, 0.0117], ["O", 0.3291, 0.4777, 0.275], ["O", 0.6892, 0.9434, 0.9743], ["Nb", 0.9733, 0.0134, 0.4025], ["Hf", 0.4599, 0.4578, 0.3967], ["O", 0.8111, 0.3819, 0.0386], ["O", 0.0528, 0.4045, 0.6427], ["O", 0.754, 0.7683, 0.7116], ["Hf", 0.7699, 0.4507, 0.4193], ["O", 0.951, 0.7699, 0.8432], ["O", 0.9644, 0.1572, 0.9381], ["O", 0.9988, 0.2829, 0.1788], ["O", 0.7568, 0.3085, 0.5457], ["Hf", 0.0818, 0.2708, 0.5108], ["Nb", 0.9573, 0.1256, 0.1134], ["O", 0.9081, 0.6338, 0.0527], ["O", 0.7589, 0.5578, 0.5724], ["O", 0.7213, 0.2755, 0.2981], ["O", 0.4252, 0.0745, 0.9686], ["O", 0.4472, 0.4585, 0.5717], ["O", 0.0612, 0.9138, 0.7018], ["Nb", 0.1896, 0.226, 0.2063], ["O", 0.0505, 0.8743, 0.3078], ["N", 0.2066, 0.5873, 0.9682], ["Hf", 0.4485, 0.2391, 0.0388], ["N", 0.1209, 0.6261, 0.7302], ["Nb", 0.5527, 0.5578, 0.9468], ["O", 0.0189, 0.4405, 0.9593], ["O", 0.9289, 0.9335, 0.066], ["O", 0.5024, 0.9309, 0.7794], ["O", 0.344, 0.0522, 0.7061], ["O", 0.9545, 0.7148, 0.5781], ["Nb", 0.3431, 0.9684, 0.8707], ["Hf", 0.94, 0.4537, 0.1308], ["Nb", 0.2903, 0.7155, 0.0473], ["Hf", 0.0389, 0.6263, 0.9055], ["O", 0.9292, 0.1915, 0.4732], ["Hf", 0.4789, 0.3883, 0.7325], ["O", 0.1494, 0.3064, 0.8434], ["O", 0.8946, 0.5033, 0.7816], ["N", 0.4763, 0.0369, 0.4887], ["O", 0.2956, 0.9048, 0.0708], ["O", 0.4258, 0.6459, 0.0534], ["Hf", 0.3304, 0.1157, 0.4455], ["O", 0.0532, 0.5793, 0.2066], ["Nb", 0.7567, 0.5766, 0.7427], ["N", 0.4536, 0.4082, 0.9427], ["N", 0.7136, 0.6616, 0.9331]]}, "run_times": ["r²SCAN and HSE06 on the channel's crystal in our DFT code (4 atoms): 11 s on 16 vCPUs (Intel Xeon).", "melt, quench and vibrations of the glass with PET-MAD, 6 runs (103 atoms): 875 to 1,107 s each on 4 vCPUs (Intel Xeon).", "r²SCAN relaxation of the glass in our DFT code, 6 runs (103 atoms): 410 to 1,751 s each on 16 vCPUs (AMD EPYC, Intel Xeon).", "levels of the glass in our DFT code, once with HSE06 and twice with dielectric-dependent PBE0, 6 runs (103 atoms): 524 to 1,019 s each on 16 vCPUs (Intel Xeon).", "melt and quench of the insulator on the channel with PET-MAD, 10 runs (286 atoms): 669 to 1,629 s each on 16 vCPUs (AMD EPYC, Intel Xeon).", "r²SCAN relaxation of the stack in our DFT code, 10 runs (376 atoms): 386 to 1,459 s each on 16 vCPUs (AMD EPYC, Intel Xeon)."]}